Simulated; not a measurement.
{"series": "Permittivity and gap: rutile TiO₂ with 1 M for Ti and 1 O vacancy in 16 formula units, in the lowest arrangement found, stress-free", "what_changes": "M", "about": "These values are gathered from the members' own records, and the series may have further members that aren't given here. A pair of members is compared in the methods that have both. The methods disagree on it if two put it in opposite orders, each by more than any stated margin, and it's otherwise too close to tell if one is within that margin. Signs are counted likewise. A percentage is null where the mean size is within the margin. Agreement between methods doesn't show that they're right.", "quantities": [{"quantity": "1000 over the mean static permittivity", "methods_and_checks": ["DFT in VASP at 0 K, in small ordered cells, from structures that the learned potential PET-MAD proposed. Each functional has its own relaxations. A ferroelectric cell's permittivity is that of one frozen domain. So a dopant or strain that makes it more polar can lower it here, and yet raise it at room temperature, by bringing the Curie point nearer. No such permittivity has a check against measurements. Of the checks against measurements that bear on such cells, r²SCAN+rVV10 passed 1 and missed 3, as the members' records say. It missed the check of changes with doping and alloying. A doped cell is one arrangement in one shape of cell, either of which can decide the sign of a change. Undoped rutile TiO₂ is much too soft here. Its permittivity in r²SCAN+rVV10 is about 270 along a and 440 along c, against a measured 90 and 167 at room temperature, and 115 and 251 at 4 K (Samara and Peercy). So it probably turns polar too readily with strain or dopants. In PBEsol even the stress-free crystal distorts, by its vibration at (½, ½, ¼), which the real one doesn't."], "members": [{"member": "Ba", "note": "By formal charges, its ions' shifts give a polarisation in µC/cm² of 39.5 in r²SCAN+rVV10, 38.9 in PBEsol and 40 in the LDA. Its own record lists a doubt.", "r²SCAN+rVV10": 16.2, "PBEsol": 14.9, "LDA": 16.1}, {"member": "Be", "note": "By formal charges, its ions' shifts give a polarisation in µC/cm² of 11.6 in r²SCAN+rVV10, 12.9 in PBEsol and 11.7 in the LDA. Its own record lists a doubt.", "r²SCAN+rVV10": 7.8, "PBEsol": 6.5, "LDA": 9.1}, {"member": "Ca", "note": "By formal charges, its ions' shifts give a polarisation in µC/cm² of 10.1 in r²SCAN+rVV10, 14.1 in PBEsol and 9.8 in the LDA. The rutile cell ends in another form in PBEsol than in r²SCAN+rVV10 and the LDA, so their values are for different structures, in which some distances differ by about 1.2 Å or more, even at one volume. Its own record lists a doubt.", "r²SCAN+rVV10": 5.0, "PBEsol": 6.9, "LDA": 5.2}, {"member": "Mg", "note": "By formal charges, its ions' shifts give a polarisation in µC/cm² of 8.8 in r²SCAN+rVV10, 13.3 in PBEsol and 8.3 in the LDA. Its own record lists a doubt.", "r²SCAN+rVV10": 4.1, "PBEsol": 5.2, "LDA": 5.5}, {"member": "Pb", "note": "By formal charges, its ions' shifts give a polarisation in µC/cm² of 10.2 in r²SCAN+rVV10, 11.9 in PBEsol and 11.4 in the LDA. Its own record lists a doubt.", "r²SCAN+rVV10": 7.2, "PBEsol": 7.2, "LDA": 7.1}, {"member": "Sr", "note": "By formal charges, its ions' shifts give a polarisation in µC/cm² of 13.5 in r²SCAN+rVV10, 14.8 in PBEsol and 13.7 in the LDA. Its own record lists a doubt.", "r²SCAN+rVV10": 7.9, "PBEsol": 7.7, "LDA": 7.5}, {"member": "Zn", "note": "By formal charges, its ions' shifts give a polarisation in µC/cm² of 9.1 in r²SCAN+rVV10, 13.2 in PBEsol and 8.3 in the LDA. Its own record lists a doubt.", "r²SCAN+rVV10": 3.9, "PBEsol": 4.7, "LDA": 5.5}], "agreement": {"margin": 0.4, "all methods": {"on_each_member's_sign": {"agree": 7, "disagree": 0}, "on_each_pair's_order": {"agree": 13, "disagree": 2, "too_close_to_tell": 6}}, "PBEsol against r²SCAN+rVV10": {"on_each_member's_sign": {"agree": 7, "disagree": 0}, "on_each_pair's_order": {"agree": 16, "disagree": 1, "too_close_to_tell": 4}, "mean_difference": 0.143, "mean_absolute_difference_as_percent_of_the_mean_size": 12.7, "mean_absolute_difference_in_changes_between_members_as_percent_of_their_mean_size": 32.6}, "LDA against r²SCAN+rVV10": {"on_each_member's_sign": {"agree": 7, "disagree": 0}, "on_each_pair's_order": {"agree": 16, "disagree": 0, "too_close_to_tell": 5}, "mean_difference": 0.557, "mean_absolute_difference_as_percent_of_the_mean_size": 9.8, "mean_absolute_difference_in_changes_between_members_as_percent_of_their_mean_size": 22.0}}}, {"quantity": "the permittivity between fields of ±1 MV/cm along the most polarisable axis", "methods_and_checks": ["DFT in VASP at 0 K, in small ordered cells, from structures that the learned potential PET-MAD proposed. Each functional has its own relaxations. Of the checks against measurements that bear on such cells, r²SCAN+rVV10 passed none and missed 1, as the members' records say. A doped cell is one arrangement in one shape of cell, either of which can decide the sign of a change."], "members": [{"member": "Ba", "note": "Its own record lists a doubt.", "r²SCAN+rVV10": 75.4, "PBEsol": 82.8, "LDA": 79.1}, {"member": "Be", "note": "Its own record lists a doubt.", "r²SCAN+rVV10": 160.0, "PBEsol": 203.0, "LDA": 147.0}, {"member": "Ca", "note": "The rutile cell ends in another form in PBEsol than in r²SCAN+rVV10 and the LDA, so their values are for different structures, in which some distances differ by about 1.2 Å or more, even at one volume. Its own record lists a doubt.", "r²SCAN+rVV10": 225.0, "PBEsol": 177.0, "LDA": 202.0}, {"member": "Mg", "note": "Its own record lists a doubt.", "r²SCAN+rVV10": 140.0, "PBEsol": 170.0, "LDA": 117.0}, {"member": "Pb", "note": "Its own record lists a doubt.", "r²SCAN+rVV10": 201.0, "PBEsol": 239.0, "LDA": 193.0}, {"member": "Sr", "note": "The field switches it in r²SCAN+rVV10. Its own record lists a doubt.", "r²SCAN+rVV10": 196.0, "PBEsol": 230.0, "LDA": 189.0}, {"member": "Zn", "note": "The field switches it in PBEsol. Its own record lists a doubt.", "r²SCAN+rVV10": 223.0, "PBEsol": 280.0, "LDA": 197.0}], "agreement": {"margin": 5.9, "all methods": {"on_each_member's_sign": {"agree": 7, "disagree": 0}, "on_each_pair's_order": {"agree": 15, "disagree": 3, "too_close_to_tell": 3}}, "PBEsol against r²SCAN+rVV10": {"on_each_member's_sign": {"agree": 7, "disagree": 0}, "on_each_pair's_order": {"agree": 16, "disagree": 3, "too_close_to_tell": 2}, "mean_difference": 23.1, "mean_absolute_difference_as_percent_of_the_mean_size": 21.1, "mean_absolute_difference_in_changes_between_members_as_percent_of_their_mean_size": 60.1}, "LDA against r²SCAN+rVV10": {"on_each_member's_sign": {"agree": 7, "disagree": 0}, "on_each_pair's_order": {"agree": 18, "disagree": 0, "too_close_to_tell": 3}, "mean_difference": -13.8, "mean_absolute_difference_as_percent_of_the_mean_size": 8.5, "mean_absolute_difference_in_changes_between_members_as_percent_of_their_mean_size": 20.8}}}, {"quantity": "the gap, in eV", "methods_and_checks": ["DFT in VASP at 0 K, in small ordered cells, from structures that the learned potential PET-MAD proposed. Each functional has its own relaxations, but for the hybrids and any G₀W₀, which are on the r²SCAN+rVV10 structures. Of the checks against measurements that bear on such cells, HSE06 passed 1 and missed none, as the members' records say. A doped cell is one arrangement in one shape of cell, either of which can decide the sign of a change."], "members": [{"member": "Ba", "note": "Its own record lists a doubt.", "r²SCAN+rVV10": 2.55, "PBEsol": 2.19, "LDA": 2.15, "HSE06": 3.76, "dielectric-dependent hybrid": 3.57}, {"member": "Be", "note": "Its own record lists a doubt.", "r²SCAN+rVV10": 2.4, "PBEsol": 2.06, "LDA": 2.02, "HSE06": 3.6, "dielectric-dependent hybrid": 3.36}, {"member": "Ca", "note": "The rutile cell ends in another form in PBEsol than in r²SCAN+rVV10 and the LDA, so their values are for different structures, in which some distances differ by about 1.2 Å or more, even at one volume. Its own record lists a doubt.", "r²SCAN+rVV10": 2.36, "PBEsol": 2.04, "LDA": 1.96, "HSE06": 3.56, "dielectric-dependent hybrid": 3.3}, {"member": "Mg", "note": "Its own record lists a doubt.", "r²SCAN+rVV10": 2.35, "PBEsol": 2.03, "LDA": 1.96, "HSE06": 3.55, "dielectric-dependent hybrid": 3.28}, {"member": "Pb", "note": "Its own record lists a doubt.", "r²SCAN+rVV10": 2.39, "PBEsol": 2.05, "LDA": 2.0, "HSE06": 3.43, "dielectric-dependent hybrid": 3.23}, {"member": "Sr", "note": "Its own record lists a doubt.", "r²SCAN+rVV10": 2.39, "PBEsol": 2.05, "LDA": 1.99, "HSE06": 3.6, "dielectric-dependent hybrid": 3.36}, {"member": "Zn", "note": "Its own record lists a doubt.", "r²SCAN+rVV10": 2.36, "PBEsol": 2.04, "LDA": 1.98, "HSE06": 3.56, "dielectric-dependent hybrid": 3.26}], "agreement": {"margin": 0.02, "all methods": {"on_each_member's_sign": {"agree": 7, "disagree": 0}, "on_each_pair's_order": {"agree": 7, "disagree": 3, "too_close_to_tell": 11}}, "PBEsol against r²SCAN+rVV10": {"on_each_member's_sign": {"agree": 7, "disagree": 0}, "on_each_pair's_order": {"agree": 7, "disagree": 0, "too_close_to_tell": 14}, "mean_difference": -0.334, "mean_absolute_difference_as_percent_of_the_mean_size": 13.9, "mean_absolute_difference_in_changes_between_members_as_percent_of_their_mean_size": 25.4}, "LDA against r²SCAN+rVV10": {"on_each_member's_sign": {"agree": 7, "disagree": 0}, "on_each_pair's_order": {"agree": 13, "disagree": 0, "too_close_to_tell": 8}, "mean_difference": -0.391, "mean_absolute_difference_as_percent_of_the_mean_size": 16.3, "mean_absolute_difference_in_changes_between_members_as_percent_of_their_mean_size": 15.5}, "HSE06 against r²SCAN+rVV10": {"on_each_member's_sign": {"agree": 7, "disagree": 0}, "on_each_pair's_order": {"agree": 12, "disagree": 3, "too_close_to_tell": 6}, "mean_difference": 1.18, "mean_absolute_difference_as_percent_of_the_mean_size": 49.2, "mean_absolute_difference_in_changes_between_members_as_percent_of_their_mean_size": 74.6}, "dielectric-dependent hybrid against r²SCAN+rVV10": {"on_each_member's_sign": {"agree": 7, "disagree": 0}, "on_each_pair's_order": {"agree": 12, "disagree": 3, "too_close_to_tell": 6}, "mean_difference": 0.937, "mean_absolute_difference_as_percent_of_the_mean_size": 39.0, "mean_absolute_difference_in_changes_between_members_as_percent_of_their_mean_size": 100.0}}}]}